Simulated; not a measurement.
{"formula": "ScPuBr4", "space_group": "P-1", "property": "effective masses", "method": {"name": "r²SCAN+rVV10 without spin–orbit coupling or phonons, as the bare bands' conductivity masses, averaged over each edge's carriers at 300 K", "program": "The DFT code and BoltzTraP2 26.3.1"}, "notes": ["A carrier's mass is the harmonic mean over directions.", "The distance to the next band is the least at one k-point, among the states within 0.1 eV of the edge.", "The moments are held in their order, which a real crystal may have lost at 300 K. Another order, even of nearly the same energy, can halve or double a heavy mass.", "Values are capped at 50 mₑ. A heavier mass is only rough, and the interpolation's noise can make it far too light.", "In reality an actinide's 5f bands are much changed by spin–orbit coupling and by correlation, which are left out, so the figures for any edge that is made of them are only a rough guide.", "The remaining notes are on the crystal's structure and ground state.", "A partly filled 5f shell has several states in r²SCAN, and a calculation can end in one that is up to 0.1 eV per atom above the lowest, with another gap and another ranking of the magnetic orders. An order of the 5f electrons can distort a crystal far more here than it really does: in our tests it strained a cubic one by 3.5%.", "r²SCAN puts the filled 5f levels of plutonium too high and the empty ones too low, so the real gap may be much wider than r²SCAN's, as it was by 1.5 to 2 eV in our tests of three dioxides.", "The ground state's two gaps alone don't show whether spin–orbit coupling has inverted the bands.", "r²SCAN+rVV10 can choose the wrong magnetic order, or give one to a crystal that really has none."], "caution": "Some of these results are doubtful; see the notes after them.", "values": {"electron_mass_mₑ": 1.4, "electron_masses_by_direction_mₑ": {"at 9° from c": 0.69, "at 11° from a": 1.8, "at 4° from the normal to the ac plane": 13}, "electron_mass_within_layers_mₑ": 1.0, "electron_density_of_states_mass_mₑ": 1.9, "effective_density_of_conduction_states_at_300_K_per_cm3": 6.8e+19, "distance_to_the_next_conduction_band_of_its_spin_eV": 0.1, "hole_mass_mₑ": 6.1, "hole_masses_by_direction_mₑ": {"at 2° from c": 2.2, "at 4° from a": 26, "normal to the ac plane": "over 50"}, "hole_mass_within_layers_mₑ": 4.0, "hole_density_of_states_mass_mₑ": 7.1, "effective_density_of_valence_states_at_300_K_per_cm3": 4.7e+20, "distance_to_the_next_valence_band_of_its_spin_eV": 0.18}, "structure": {"cell": {"a": 6.791, "b": 7.611, "c": 8.017, "alpha": 75.09, "beta": 88.18, "gamma": 64.02}, "sites": [["Sc", "2i", 0.4471, 0.9961, 0.2603], ["Pu", "1a", 0, 0, 0], ["Pu", "1b", 0, 0, 0.5], ["Br", "2i", 0.0201, 0.2851, 0.1779], ["Br", "2i", 0.0882, 0.2477, 0.688], ["Br", "2i", 0.4803, 0.7564, 0.0471], ["Br", "2i", 0.484, 0.7434, 0.5808]], "relaxed_in": "r²SCAN+rVV10", "starting_structure": "a calculated one from the Alexandria database"}, "ground_state": {"method": "r²SCAN+rVV10", "program": "dft", "energy_above_hull_meV_per_atom": 52, "magnetic_order": "antiferromagnetic", "kind_of_order_is_decided_in_this_method": false}, "notes_on_the_results": {"notes": ["Spin–orbit coupling, which is left out, takes much of r²SCAN+rVV10's gap, so the real masses may be far from these, and even several times lighter.", "Holes: 2.20 mₑ at 2° from c, 25.6 at 4° from a and 1600 normal to the ac plane, with a harmonic mean of 6.07. Within the layers the mass runs from 2.20 mₑ at 2° from c to 25.6 at 4° from a, with a harmonic mean of 4.05. Their density-of-states mass, with all bands and valleys, is 7.09 mₑ. At the edge's own wavevector, the next band of its spin lies 0.27 eV lower. Among the states within 0.1 eV of the edge, that vertical distance falls to about 0.18 eV.", "The gap of these bands, 0.12 eV, is well under HSE06's, 0.69, so their edges may be other states than the real ones, or have other shapes.", "The magnetic cell is twice as large as the crystal's primitive cell. That folds the bands, so the next band can be the same one, brought from another wavevector.", "The remaining notes are on the crystal's structure and ground state.", "The crystal's relaxation began in space group C2/m with 6 atoms in the primitive cell, and didn't keep that symmetry.", "The ground state's moments on plutonium are the spins alone, without the orbital moments that spin–orbit coupling brings. The real moments on plutonium, and their order, may be quite different, or they may vanish.", "Against the structure on which the magnetic orders were first compared, the lowest one's relaxation strains the crystal by up to 3.9% and shifts atoms by up to 0.38 Å."], "on_the_method": {"known_error": "We have no test on magnets or on bands as narrow as its holes', whose masses depend strongly on the functional, and whose real carriers often hop as small polarons."}}, "run_times": {"this_property": ["r²SCAN+rVV10 single point with band energies, with its SCF unconverged, 10 runs (24 atoms, 160 k-points, spin-polarised): from 13 min to 50 min (both of those: bands at 320 k-points) on 16 vCPUs, summing to 5.4 h.", "r²SCAN+rVV10 single point with band energies, 5 runs (24 atoms, 160 k-points, spin-polarised): from 20 min (bands at 320 k-points) to 39 min (bands at 286 k-points) on 32 vCPUs (Intel Xeon), summing to 2.5 h.", "BoltzTraP2, band interpolation and Boltzmann transport (24 atoms, 20 bands, 554 irreducible k-points): 5 s on 4 vCPUs (AMD EPYC).", "Together these used 166 vCPU-hours."]}}